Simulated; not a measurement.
{"formula": "Y2Rh5Zn2Ga", "space_group": "P4/mbm", "property": "electric field gradients and quadrupole couplings", "method": {"name": "r²SCAN", "program": "dft", "known_error": "In our tests on 74 crystals, 83 quadrupole couplings of various elements lay typically 10% from the measured ones, and within 25% four times in five, though small ones can be far off."}, "notes": ["The gradients are for atoms at rest. Vzz is the tensor's principal value of largest size. A coupling is the size of eQVzz/h, for the isotope's tabulated quadrupole moment Q (Stone, IAEA, INDC(NDS)-0833, 2021). A site's number counts its element's sites in the structure's order."], "caution": "Some of these results are doubtful; see the notes after them.", "values": {"sites": {"Y": {"Vzz_1e21_V_per_m2": -4.66, "asymmetry": 0.54}, "Rh1": {"Vzz_1e21_V_per_m2": -10.4, "asymmetry": 0.22}, "Rh2": {"Vzz_1e21_V_per_m2": -4.2, "asymmetry": 0.34}, "Zn": {"Vzz_1e21_V_per_m2": -4.02, "asymmetry": 0.56, "isotope": "67Zn", "quadrupole_coupling_size_MHz": 11.9, "highest_NQR_line_MHz": 3.38}, "Ga": {"Vzz_1e21_V_per_m2": -1.01, "asymmetry": 0.0, "Vzz_axis": "along c", "isotope": "69Ga", "quadrupole_coupling_size_MHz": 4.17, "highest_NQR_line_MHz": 2.09}}}, "structure": {"cell": {"a": 9.599, "c": 3.522}, "sites": [["Y", "4g", 0.1732, 0.6732, 0], ["Rh", "2c", 0, 0.5, 0.5], ["Rh", "8j", 0.0647, 0.1987, 0.5], ["Zn", "4g", 0.3735, 0.8735, 0], ["Ga", "2a", 0, 0, 0]], "relaxed_in": "r²SCAN", "starting_structure": "a calculated one from the Alexandria database"}, "ground_state": {"method": "r²SCAN", "program": "dft", "energy_above_hull_meV_per_atom": 69, "magnetic_order": "none"}, "notes_on_the_results": {"notes": ["By Löwdin's projections, Ga's p orbital along the axis of Vzz holds 0.75 electrons, and the two across it 0.79 each on average. These counts move charge from anions to cations, so they compare only between sites with like neighbours, and to about 0.03 electron. In our tests an imbalance of under 0.2 electron followed the gradient poorly.", "At Y, Rh1, Rh2 and Zn, a coarser mesh of k-points may change the gradient by up to a quarter, or by 0.04 × 10²¹ V/m² where it is small."]}, "run_times": {"this_property": ["r²SCAN single point with electric field gradients, 2 runs (20 atoms): 30 s (288 k-points) and 37 s (576 k-points) on 16 vCPUs (Intel Xeon).", "r²SCAN single point (20 atoms, 288 k-points): 43 s on 16 vCPUs (Intel Xeon).", "Together these used 29 vCPU-minutes."]}}